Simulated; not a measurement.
{"title": "Selective deposition: the packing of a layer of aniline on amorphous Al₂O₃ with 7.2 OH per nm²", "series": [{"series": "Selective deposition: a layer of aniline on each surface", "what_changes": "the surface"}, {"series": "Selective deposition: a layer of each inhibitor on amorphous Al₂O₃ with 7.2 OH per nm²", "what_changes": "the inhibitor"}], "layer": "a layer of C₆H₆N from aniline, held by N–Al bonds, in place of some of the face's OH", "equation": "aniline + OH* → C₆H₆N* + H₂O", "notation": "A star marks what is bound to the surface.", "method": {"slab": "The slab was cut from a glass that the learned potential PET-MAD-S 1.6 quenched from the melt, and that r²SCAN+rVV10 relaxed to zero stress. Its lower part is held, and carries three split water molecules. That potential placed the water, and annealed the slab, and r²SCAN+rVV10 then chose among several forms. For this record DFT relaxed all but the 52 held atoms of the slab's 111 (Al₃₆H₁₄O₆₁), in a periodic cell of 10.36 by 10.70 Å at 90° (1.11 nm²) that is 30 Å high.", "dft": "Plane-wave PAW DFT, with a cutoff of 540 eV (around which the plane waves fade out), the Γ point alone, Gaussian smearing of 0.01 eV and a dipole correction. Each gas is one molecule in a box, at the same cutoff. Structures were converged on r²SCAN+rVV10's own forces, nearly always to 0.04 eV/Å, and to 0.1 unless a doubt says otherwise, by our optimiser, in which a learned potential only chooses the next point. Each energy is then a single point with a search for lower electronic states, magnetic ones included. The values in HSE06-D3(BJ), optB88-vdW, rev-vdW-DF2 and ωB97M-V are such single points on r²SCAN+rVV10's structures, and not those methods' own minima or saddles.", "form": "Its form is the product of a first reaction on the clean face: condensation of its N–H with the face's O–H group. Our rule on r²SCAN+rVV10's rates picked it as the likeliest to last, of the forms that were calculated.", "search": "Molecules were added one at a time, from 477 starts in all, which the potential PET-MAD (PET-MAD-S 1.6, learned from r²SCAN without spin), with D3(BJ) added, relaxed and ranked. In that search each took the lowest site that was left, and the earlier ones kept theirs, though DFT may have preferred other sites at each coverage. The best were also annealed from 450 K with a second learned potential. At each listed coverage DFT took a few steps from the best few of each search, and relaxed the lowest. A lower packing may exist."}, "known_errors": ["This method's transition states missed our check against measurements: r²SCAN+rVV10 put 18 of 19, mostly of small molecules on silicon and metals, lower against the gas than experiments do, and was off by 0.38 eV on average (76% of their mean size, or 3.7 decades in a rate at 250 °C), and rev-vdW-DF2 by 0.30 eV (59%). A second check judged r²SCAN+rVV10's mean errors by pass marks that we fixed beforehand. Its measurements are mostly of small molecules, and its desorptions mostly of weakly bound ones, near 200 K. The 55 free-energy barriers to desorption from metals were 22% off, mostly too high, which passes, but is no better than guessing one value for all (rev-vdW-DF2 was 30% off, mostly too low, and misses). Without Au and Ag r²SCAN+rVV10's error is 32%, which would miss. The 31 on bare oxides and graphite were 18% off, which passes (rev-vdW-DF2 was 29% off, and misses). The 20 prefactors of desorption were 1.5 decades off, mostly too high, which only just passes, but is no better than guessing one value for all. The 16 free-energy barriers to a first reaction on metals were 26% off, mostly too low, which misses (rev-vdW-DF2 was 26% off, mostly too low, and misses). The 14 free-energy barriers to a layer's decomposition on metals were 51% off, mostly too high, which misses, and is no better than guessing one value for all (rev-vdW-DF2 was 50% off, and misses). The worst was four times too high, in a perfect layer that left its fragments no free site, and 3 more layers gave no value. The 10 chances that a precursor reacts at a collision were 4.2 decades off, too high in 8, which misses, and is no better than guessing one value for all (rev-vdW-DF2 was 4.0 decades off, too high in 8, and misses). About half of those references are our estimates from the dose that saturates a face, whereas the calculation is for its best site. The 12 chances that H₂ or CH₄ reacts at a collision with a metal were 1.6 decades off, too high in 12, which passes (rev-vdW-DF2 was 1.0 decades off, too high in 10, and passes). The 43 full layers' densities were 27% off, which misses. On metals the outcome was right for 42 of 43 molecules that react on heating, and 18 of 27 that leave whole, which misses. Another 5 of its slowest cases hadn't ended. No rate was checked for a precursor of Mo, Ru or Hf, on a native oxide, or for any precursor on a layer.", "Of 30 random early layers that were searched again, twice as hard and from another seed, 28 (nine on conductors) were compared in r²SCAN+rVV10, as the other two had since been given another form. The full layer's count changed in 10 (36%), by one molecule in seven and by two in three, so its density is rough. At the same coverage the mean energy of adding moved by 0.05 eV on average (4% of its mean size), either way. The first molecule's moved by over 0.1 eV in five, and by 0.69 eV (32%) at most.", "This is one patch of 1.1 nm² of one glass, whose sites differ from each other and from other patches'.", "Every molecule takes one form, that of the first on the clean face, and counts only if it lies about as close to the face as that. Later reactions, such as further bonds to the face or cross-links, are left out, as are the barriers to adding each molecule. The cell holds a whole number of molecules, so the density comes in steps of 0.90 per nm². A real layer has disorder and gaps that so small a cell can't show.", "Energies are electronic ones, extrapolated to no smearing, with no zero-point, thermal or entropy terms and no spin–orbit coupling. They hold for this slab and coverage, and the slab's size wasn't varied for this case.", "These are calculated steps on ideal slabs, and no forecast of whether or where a film grows, even where the methods agree. A rule that we built on such steps called 22 of 50 published cases of selective deposition rightly (44%), where always saying “no selectivity” gets 25.", "The Al₂O₃ slab isn't in its lowest form. The values here count from the slab as it was prepared, unless they say otherwise."], "coverages": {"about": "An energy of adding is the equation's, for each molecule that was added since the row before, and is negative where that is favourable. Heights are those of each molecule's top atom above the clean face's four highest heavy atoms. The hidden share and the widest opening (a circle's diameter) are of the molecules' van der Waals spheres, seen from straight above. The spacing is the mean distance to the nearest molecule's foot. Charges are Bader's, for each molecule's largest fragment. All but the energies are r²SCAN+rVV10's.", "in_order": [{"molecules": 0, "per_nm2": 0.0, "protons_on_the_face": {"O–H": 8}, "dipole_e_Å": -0.24, "levels_from_the_vacuum_eV": {"highest_filled": -6.73, "lowest_empty": -2.13}}, {"molecules": 1, "per_nm2": 0.9, "energy_of_adding_eV": {"r²SCAN+rVV10": 0.14, "rev-vdW-DF2": 0.19, "optB88-vdW": 0.05, "HSE06-D3(BJ)": -0.06, "ωB97M-V": 0.06}, "bonds_to_the_face": {"N–Al": {"for_each_molecule": 1.0, "mean_Å": 1.84}}, "heights_Å": [2.2], "spacing_Å": 10.4, "hidden_share": 0.34, "widest_opening_Å": 7.4, "charge_e": -0.84, "protons_on_the_face": {"O–H": 7}, "dipole_e_Å": -0.4, "levels_from_the_vacuum_eV": {"highest_filled": -4.78, "lowest_empty": -2.39}}, {"molecules": 2, "per_nm2": 1.8, "bonds_to_the_face": {"N–Al": {"for_each_molecule": 1.0, "mean_Å": 1.84}}, "hydrogen_bonds": {"the face's O–H to its N": {"for_each_molecule": 0.5, "mean_Å": 1.96}}, "heights_Å": [2.6, 4.4], "spacing_Å": 4.3, "hidden_share": 0.56, "widest_opening_Å": 4.1, "charge_e": -0.82, "protons_on_the_face": {"O–H": 6}, "dipole_e_Å": -0.47, "levels_from_the_vacuum_eV": {"highest_filled": -4.67, "lowest_empty": -2.48}}, {"molecules": 3, "per_nm2": 2.7, "bonds_to_the_face": {"N–Al": {"for_each_molecule": 1.0, "mean_Å": 1.86}}, "hydrogen_bonds": {"the face's O–H to its N": {"for_each_molecule": 0.3, "mean_Å": 1.91}}, "heights_Å": [3.0, 3.8, 4.2], "spacing_Å": 4.5, "hidden_share": 0.77, "widest_opening_Å": 4.1, "charge_e": -0.81, "protons_on_the_face": {"O–H": 5}, "dipole_e_Å": -0.49, "levels_from_the_vacuum_eV": {"highest_filled": -4.64, "lowest_empty": -2.53}}, {"molecules": 4, "per_nm2": 3.6, "bonds_to_the_face": {"N–Al": {"for_each_molecule": 1.2, "mean_Å": 1.91}}, "hydrogen_bonds": {"the face's O–H to its N": {"for_each_molecule": 0.5, "mean_Å": 2.08}, "its N–H to the face's O": {"for_each_molecule": 0.2, "mean_Å": 2.28}}, "heights_Å": [3.8, 4.1, 4.6, 4.6], "spacing_Å": 3.6, "hidden_share": 0.89, "widest_opening_Å": 1.8, "charge_e": -0.82, "protons_on_the_face": {"O–H": 4}, "dipole_e_Å": -0.58, "levels_from_the_vacuum_eV": {"highest_filled": -4.58, "lowest_empty": -2.65}}, {"molecules": 5, "per_nm2": 4.5, "is": "the full layer", "bonds_to_the_face": {"N–Al": {"for_each_molecule": 1.4, "mean_Å": 1.93}}, "hydrogen_bonds": {"the face's O–H to its N": {"for_each_molecule": 0.4, "mean_Å": 2.1}}, "heights_Å": [4.1, 4.2, 4.5, 4.9, 4.9], "spacing_Å": 3.3, "hidden_share": 0.94, "widest_opening_Å": 1.5, "charge_e": -0.83, "protons_on_the_face": {"O–H": 3}, "dipole_e_Å": -0.52, "levels_from_the_vacuum_eV": {"highest_filled": -4.69, "lowest_empty": -2.55}}, {"molecules": 6, "per_nm2": 5.4, "is": "one more than the full layer", "bonds_to_the_face": {"N–Al": {"for_each_molecule": 1.5, "mean_Å": 1.93}}, "hydrogen_bonds": {"the face's O–H to its N": {"for_each_molecule": 0.2, "mean_Å": 1.95}, "its N–H to the face's O": {"for_each_molecule": 0.2, "mean_Å": 1.71}}, "heights_Å": [3.3, 4.2, 4.6, 4.8, 5.0, 5.1], "spacing_Å": 3.2, "hidden_share": 0.99, "widest_opening_Å": 0.4, "charge_e": -0.83, "protons_on_the_face": {"O–H": 2}, "dipole_e_Å": -0.38, "levels_from_the_vacuum_eV": {"highest_filled": -4.33, "lowest_empty": -2.3}}]}, "full_layer": {"criterion": "By our own criterion the layer is full once further molecules would each gain over 0.6 eV less than the first, on average. That includes 0.1 eV, as its first molecule lies deeper than in the separate calculation on the clean face. The rest is the least limit that we use.", "molecules": 5, "per_nm2": 4.5, "count_by_each_method_among_the_listed_coverages": {"r²SCAN+rVV10": 5, "rev-vdW-DF2": 5, "optB88-vdW": 5, "HSE06-D3(BJ)": 5, "ωB97M-V": 5}}, "values": [{"quantity": "the energy of adding the first molecule", "eV": {"r²SCAN+rVV10": 0.14, "rev-vdW-DF2": 0.19, "optB88-vdW": 0.05, "HSE06-D3(BJ)": -0.06, "ωB97M-V": 0.06}, "agreement": "The slab's 5 methods with dispersion disagree on the sign, and span 0.25 eV, or 179% of r²SCAN+rVV10's value."}, {"quantity": "the mean energy of adding a molecule, up to the full layer", "eV": {"r²SCAN+rVV10": 0.34, "rev-vdW-DF2": 0.35, "optB88-vdW": 0.2, "HSE06-D3(BJ)": 0.17, "ωB97M-V": 0.22}, "agreement": "The slab's 5 methods with dispersion agree on the sign, and span 0.18 eV, or 53% of r²SCAN+rVV10's value."}], "structure": {"about": "The full layer as r²SCAN+rVV10 relaxed it, in Å, without the hydrogens on carbon. The vacuum lies along +z.", "cell_in_the_plane": [[10.36, 0.0], [-0.07, 10.7]], "molecules": ["N 10.30 2.66 17.35; C 11.38 2.02 17.91; C 12.42 1.47 17.15; C 13.56 0.95 17.77; C 13.66 0.87 19.15; C 12.61 1.36 19.92; C 11.50 1.93 19.32; H 9.79 3.15 18.07", "N 8.75 9.60 17.03; C 8.23 9.20 18.26; C 6.85 9.10 18.44; C 6.32 8.77 19.68; C 7.16 8.51 20.76; C 8.54 8.58 20.58; C 9.07 8.92 19.35; H 9.76 9.67 17.07", "N 7.48 12.43 16.59; C 7.16 12.64 17.97; C 6.00 13.33 18.34; C 5.68 13.50 19.68; C 6.51 13.01 20.67; C 7.68 12.34 20.31; C 8.00 12.16 18.98; H 6.70 12.84 16.06", "N 8.87 6.72 16.09; C 9.28 6.14 17.35; C 10.61 5.99 17.72; C 10.94 5.48 18.97; C 9.94 5.12 19.86; C 8.60 5.25 19.49; C 8.28 5.76 18.25; H 8.47 7.64 16.32", "N 2.97 8.59 16.85; C 3.27 7.83 17.98; C 4.15 6.74 17.95; C 4.45 6.03 19.10; C 3.89 6.36 20.32; C 3.02 7.45 20.38; C 2.71 8.17 19.23; H 2.48 9.43 17.16"], "atoms_of_the_face_that_they_are_bonded_to": "Al 2.88 8.34 14.95; Al 9.32 2.55 15.82; Al 8.03 10.76 15.82; Al 9.97 7.04 14.48; Al 7.65 5.60 15.10"}, "notes_on_the_results": {"doubts": ["At 200 °C, with the inhibitor at 100 Pa and what it gives off at 0.1 Pa, this layer's free energy is about 1.2 eV a cell above that of the clean face, by r²SCAN+rVV10 and a lone molecule's thermal terms. So it would fill only with more of the inhibitor, or less of that gas."]}, "run_times": ["search for a layer's packing with the learned potential PET-MAD and D3(BJ), 6 runs (124 to 189 atoms): 455 to 643 s each on 32 vCPUs (AMD EPYC).", "r²SCAN+rVV10 relaxation, with the learned potential PET-MAD choosing the steps, 3 runs (111 to 155 atoms): 24 to 186 s each on 16 vCPUs (AMD EPYC).", "r²SCAN+rVV10 single point, with a search for lower electronic states, 9 runs (111 to 177 atoms): 42 to 127 s each on 16 vCPUs (AMD EPYC).", "anneals by molecular dynamics, and relaxations with a learned potential, and not DFT, 6 runs (122 to 177 atoms): 75 to 193 s each on one shared H100.", "r²SCAN+rVV10 start of a relaxation, with the learned potential PET-MAD choosing the steps, 30 runs (122 to 177 atoms): 38 to 109 s each on 16 vCPUs (AMD EPYC, Intel Xeon).", "r²SCAN+rVV10 relaxation of a molecule in the DFT code, with the learned potential PET-MAD choosing the steps, 2 runs (3 to 14 atoms): 20 to 27 s each on 8 vCPUs (AMD EPYC).", "r²SCAN+rVV10 single point of a molecule in the DFT code, with a search for lower electronic states, 2 runs (3 to 14 atoms): 24 to 36 s each on 8 vCPUs (AMD EPYC).", "search for a layer's weakest molecule with the learned potential PET-MAD and D3(BJ) (176 atoms): 163 s on 16 vCPUs (AMD EPYC).", "rev-vdW-DF2 single point, with a search for lower electronic states, 8 runs (111 to 177 atoms): 30 to 58 s each on 16 vCPUs (AMD EPYC).", "optB88-vdW single point, with a search for lower electronic states, 8 runs (111 to 177 atoms): 28 to 59 s each on 16 vCPUs (AMD EPYC).", "HSE06-D3(BJ) single point, with a search for lower electronic states, 8 runs (111 to 177 atoms): 12 to 21 s each on one H200.", "ωB97M-V single point, with a search for lower electronic states, 5 runs (111 to 177 atoms): 22 to 31 s each on one H200.", "ωB97M-V single point, with a search for lower electronic states, 3 runs (122 to 155 atoms): 23 to 26 s each on one H100.", "rev-vdW-DF2 single point of a molecule in the DFT code, with a search for lower electronic states, 2 runs (3 to 14 atoms): 19 to 20 s each on 8 vCPUs (AMD EPYC).", "optB88-vdW single point of a molecule in the DFT code, with a search for lower electronic states, 2 runs (3 to 14 atoms): 19 to 20 s each on 8 vCPUs (AMD EPYC).", "HSE06-D3(BJ) single point of a molecule in the DFT code, with a search for lower electronic states, 2 runs (3 to 14 atoms): 21 to 27 s each on 8 vCPUs (AMD EPYC).", "ωB97M-V single point of a molecule in the DFT code, with a search for lower electronic states, 2 runs (3 to 14 atoms): 58 to 63 s each on 8 vCPUs (AMD EPYC)."]}